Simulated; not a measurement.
{"step": "Ge–H + HF → Ge–F + H₂", "site": "a dangling bond on Ge, backed by two Si and one Ge", "place": "0.9 Å into the Si₀.₅Ge₀.₅ from interface 1, relaxed Si₀.₅Ge₀.₅(001) under SiO₂", "stack": "SiO₂ on relaxed Si₀.₅Ge₀.₅(001)", "series": ["a molecule that takes the H off one passivated site (at H106, a dangling bond on Ge, backed by two Si and one Ge) in a stack of SiO₂ on relaxed Si₀.₅Ge₀.₅(001), by the molecule", "the step X–H + HF → X–F + H₂ (X is the site's own atom), at the dangling bonds in a stack of SiO₂ on relaxed Si₀.₅Ge₀.₅(001)", "X–H + HF → X–F + H₂ (X is the site's own atom), at the dangling bond that H106 leaves in a stack of SiO₂ on relaxed Si₀.₇₅Ge₀.₂₅(001), and in stacks of the same bonding, by the channel's share of Ge"], "model": "The clean cell has 212 atoms and is 11.1 × 11.1 Å in the plane. It repeats 18 Å of Si₀.₅Ge₀.₅ and 12 Å of amorphous SiO₂, with no vacuum. In the plane the Si₀.₅Ge₀.₅ has r²SCAN's lattice constant (a = 5.550 Å). The alloy is ordered, but its atoms that bond to the film's anions are all Si, and those that bear H are Ge. Its band edges are those of a 16-atom cell, which in r²SCAN lay within 0.06 eV (about 10% of the gap) of the mean of six random 64-atom ones. The film is one small, fully bonded network of about 2.2 g/cm³, which stands in for the glass. The channel's atoms with one, two and three bonds to O number 5, 2 and 1 at interface 1, and 4, 3 and 2 at interface 2. The cell is one of 48 networks that were annealed by switching bonds under a model of springs, with four H atoms on chosen sorts of site. The learned potential PET-MAD relaxed the lowest, and r²SCAN chose among eight for a low energy, a clean gap, a small field in the channel and a usual density. The cell was aged until 47 anneals and pushes with PET-MAD proposed nothing that r²SCAN put 0.01 eV lower. r²SCAN then relaxed its atoms and its period. A real interface has many local structures, and this is only one.", "method": "Plane-wave PAW DFT in our DFT code, with waves that fade out about a cutoff of 510 eV and end at 561, the one k-point (¼, ¼, ¼) and 0.01 eV of Gaussian smearing. A model of springs sketched routes for this step, with its possible partners and the sides from which they meet. A learned potential followed those, and proposed 2 routes. The meta-GGA r²SCAN took a single point at each one's top, and relaxed the ends of each, with all atoms free in a fixed lattice. It ran a climbing-image nudged elastic band of five inner images on 2 of them, and the one with about the lowest top is given, with a preference for the named bonds and for low ends. The screened hybrid HSE06 then relaxed that route's ends and band again. The values in the double range-separated hybrid HISS are single points on HSE06's structures. The values in r²SCAN+rVV10 and the GGA RPBE are single points on r²SCAN's structures. The periodic images of each stage's fitted dipole are removed by this study's own model of layered dielectrics. Every functional's start, top and end were solved with a search for lower electronic states. This is one step at one site of one model, and another mechanism can be lower. The energies have no vibrations, tunnelling or temperature.", "known_errors": "Against 10 measured activation energies of H₂'s reaction with dangling bonds and of the H's loss, with zero-point terms, HSE06 was 0.35 eV off on average (16% of their size). That missed our marks, but beat predicting no change between like cases. The others' mean misses were: HISS 0.36 eV (17%), r²SCAN 0.39 eV (18%). At the Si and Ge of a channel, its barriers counted from H₂ in the gas were on average 0.33 eV too low (21%), and its energies to free an H atom 0.48 eV too high (18%). Some of the measured barriers count from H₂ dissolved in the oxide, which could move that first error by 0.1 eV (6%) either way. Those are all in Si, SiGe, SiC or SiO₂, and no other material's, passivant's or step's energy was checked. In 162 cases drawn at random, a wider search from another seed found a top over 0.1 eV lower in r²SCAN for 11, by up to 1.05 eV (65% of its barrier). In 124 cases, VASP's r²SCAN barrier on the same structures differed by 0.01 eV on average (0.9%). A site alone was relaxed once from the clean stack's structure, with no search for lower forms. ", "conventions": "The reaction energy is the end's less the start's. Each is this route's own local minimum, with the reactants or the products side by side, and their lowest form can lie well under it. Atoms keep their numbers in the clean stack, but for added ones and the site's own H, which follow those, and z runs across the layers. Each near atom is given in one periodic image, so a bond may cross the cell's edge. An IAO charge is an atom's charge in our DFT code's intrinsic atomic orbitals.", "bonds_in_HSE06": {"broken": ["Ge102–H213", "F214–H215"], "formed": ["Ge102–F214", "H213–H215"]}, "barrier_eV": {"HSE06": 1.9, "HISS": 2.07, "r²SCAN": 1.8, "r²SCAN+rVV10": 1.79, "RPBE": 1.74}, "reverse_barrier_eV": {"HSE06": 0.98, "HISS": 1.08, "r²SCAN": 0.92, "r²SCAN+rVV10": 0.91, "RPBE": 0.89}, "reaction_energy_eV": {"HSE06": 0.92, "HISS": 0.98, "r²SCAN": 0.88, "r²SCAN+rVV10": 0.88, "RPBE": 0.85}, "eV over the neutral passivated site alone and HF in the gas": {"start": {"HSE06": -0.08, "HISS": -0.13, "r²SCAN": -0.25, "r²SCAN+rVV10": -0.39, "RPBE": 0.17}, "top": {"HSE06": 1.82, "HISS": 1.94, "r²SCAN": 1.55, "r²SCAN+rVV10": 1.39, "RPBE": 1.91}, "end": {"HSE06": 0.84, "HISS": 0.86, "r²SCAN": 0.63, "r²SCAN+rVV10": 0.48, "RPBE": 1.02}}, "eV over the neutral passivated site alone and H₂ in the gas": {"start": {"HSE06": 0.08, "HISS": 0.04, "r²SCAN": 0.13, "r²SCAN+rVV10": 0.04, "RPBE": 0.38}, "top": {"HSE06": 1.98, "HISS": 2.11, "r²SCAN": 1.93, "r²SCAN+rVV10": 1.83, "RPBE": 2.12}, "end": {"HSE06": 1.0, "HISS": 1.03, "r²SCAN": 1.01, "r²SCAN+rVV10": 0.92, "RPBE": 1.23}}, "reaction_energy_between_the_separated_parts_eV": {"HSE06": -0.16, "HISS": -0.17, "r²SCAN": -0.38, "r²SCAN+rVV10": -0.43, "RPBE": -0.21}, "agreement_of_the_functionals": {"spread_of_the_barrier": "0.33 eV, or 17% of HSE06's barrier", "all_give_the_reaction_energy_one_sign": true}, "paths": {"HSE06": {"distance_along_it_angstrom": [0.0, 1.38, 2.85, 4.29, 5.48, 5.49, 7.04], "uncorrected_energy_eV": [0.0, 0.11, 0.51, 1.9, 1.01, 1.0, 0.92], "lengths_angstrom": {"Ge102–H213": [1.54, 1.54, 1.56, 1.92, 2.65, 2.65, 2.46], "Ge102–F214": [4.23, 3.48, 2.98, 2.09, 1.79, 1.78, 1.77], "H213–H215": [2.95, 2.15, 1.55, 0.96, 0.75, 0.75, 0.75], "F214–H215": [0.93, 0.93, 0.93, 1.21, 1.79, 1.79, 1.98]}}, "r²SCAN": {"distance_along_it_angstrom": [0.0, 1.04, 2.18, 3.33, 4.4, 5.63, 7.11], "uncorrected_energy_eV": [0.0, 0.06, 0.25, 0.67, 1.8, 0.92, 0.88], "lengths_angstrom": {"Ge102–H213": [1.54, 1.54, 1.55, 1.57, 1.91, 2.66, 2.48], "Ge102–F214": [4.29, 3.77, 3.23, 2.86, 2.11, 1.79, 1.78], "H213–H215": [2.95, 2.33, 1.73, 1.47, 0.95, 0.75, 0.75], "F214–H215": [0.94, 0.93, 0.93, 0.94, 1.22, 1.8, 1.95]}}}, "hydrogen's_vibrations_in_r²SCAN": {"moving_atoms_with_all_others_held": ["H213", "H215"], "harmonic_modes_per_cm": {"start": [482, 579, 635, 718, 2052, 3595], "top": ["991i", 332, 791, 1080, 1460, 2022], "end": [336, 353, 544, 619, 727, 4228]}, "zero_point_energy_to_add_eV": {"barrier": {"H": -0.147, "D": -0.104}, "reverse_barrier": {"H": -0.07, "D": -0.049}, "reaction_energy": {"H": -0.078, "D": -0.055}}}, "rates": {"about": "Estimates as (kT/h) exp(−barrier/kT), with any zero-point term above, and with no entropy or tunnelling. They are for atoms that already lie as at that end, so the supply of a reactant isn't in them. A barrier under 0.15 eV has none, nor has a path with no top between its ends, or an end that is held or that lies over a dip. The isotope ratio is from the harmonic partition functions of the modes above. An error of 0.1 eV is a factor of 18 at 125 °C, and of 6 at 400 °C.", "forward at 125 °C": {"log10_per_second": {"HSE06": -9.3, "HISS": -11.4, "r²SCAN": -8.0, "r²SCAN+rVV10": -7.9, "RPBE": -7.2}, "spread_in_decades": 4.2, "rate_over_that_with_D_for_every_moving_H": 4.0}, "forward at 400 °C": {"log10_per_second": {"HSE06": 0.0, "HISS": -1.3, "r²SCAN": 0.8, "r²SCAN+rVV10": 0.8, "RPBE": 1.2}, "spread_in_decades": 2.5, "rate_over_that_with_D_for_every_moving_H": 2.5}, "reverse at 125 °C": {"log10_per_second": {"HSE06": 1.4, "HISS": 0.1, "r²SCAN": 2.2, "r²SCAN+rVV10": 2.3, "RPBE": 2.5}, "spread_in_decades": 2.4, "rate_over_that_with_D_for_every_moving_H": 2.7}, "reverse at 400 °C": {"log10_per_second": {"HSE06": 6.3, "HISS": 5.6, "r²SCAN": 6.8, "r²SCAN+rVV10": 6.9, "RPBE": 7.0}, "spread_in_decades": 1.4, "rate_over_that_with_D_for_every_moving_H": 2.2}}, "electrons_in_HSE06": {"gap of Si₀.₅Ge₀.₅, eV": 0.93, "start": {"iao_charges": {"H213": -0.05, "F214": -0.5, "H215": 0.47, "Ge102": -0.04}}, "top": {"iao_charges": {"H213": -0.17, "F214": -0.54, "H215": 0.28, "Ge102": 0.28}}, "end": {"iao_charges": {"H213": -0.04, "F214": -0.54, "H215": 0.05, "Ge102": 0.41}}}, "ends_in_HSE06": {"start": [{"atom": "H213", "bonds_angstrom": {"Ge102": 1.537}}, {"atom": "F214", "bonds_angstrom": {"H215": 0.934}}, {"atom": "H215", "bonds_angstrom": {"F214": 0.934}}, {"atom": "Ge102", "bonds_angstrom": {"H213": 1.537, "Si105": 2.399, "Si94": 2.414, "Ge91": 2.48}, "bond_angles_degrees": [105.5, 105.6, 106.1, 106.7, 115.9, 116.4]}], "end": [{"atom": "H213", "bonds_angstrom": {"H215": 0.751}}, {"atom": "F214", "bonds_angstrom": {"Ge102": 1.772}}, {"atom": "H215", "bonds_angstrom": {"H213": 0.751}}, {"atom": "Ge102", "bonds_angstrom": {"F214": 1.772, "Si105": 2.389, "Si94": 2.442, "Ge91": 2.522}, "bond_angles_degrees": [102.6, 105.1, 106.2, 108.3, 112.5, 122.2]}]}, "near_atoms_in_HSE06_angstrom": {"start": {"H215": [0.75, 0.15, 2.68], "H213": [-0.17, 0.27, -0.12], "F214": [0.04, 0.16, 3.3], "Ge102": [-1.17, 1.35, -0.58], "O155": [2.24, 0.21, 1.76], "O195": [1.92, -2.03, 0.71], "Si97": [2.12, -1.94, -0.95], "O158": [1.03, 2.42, 1.56], "O212": [-2.63, -1.89, 0.16], "Si94": [-2.67, 0.23, -2.09], "Ge89": [0.19, -2.68, -2.14], "O178": [-1.18, -2.17, 2.4], "Si133": [2.49, 1.8, 1.68], "Ge91": [0.16, 2.94, -1.94], "Si90": [2.94, 0.06, -2.03], "Si117": [2.97, -1.23, 1.66], "Si105": [-2.18, 2.65, 1.16], "Si141": [-2.1, -2.92, 1.29], "Ge86": [-1.29, -1.22, -3.43], "Si81": [1.57, 1.53, -3.34], "O150": [-2.9, 1.98, 2.46], "O209": [-1.15, 3.79, 1.7], "Si127": [-0.61, -2.49, 3.89], "Ge73": [0.14, 0.21, -4.79], "O143": [-3.32, 3.4, 0.3], "O165": [3.23, -1.76, 3.14], "O188": [3.1, 2.2, 3.11], "O198": [0.99, -2.48, 4.15], "O205": [-1.33, -1.6, 5.01], "O174": [0.01, 2.61, 5.38], "O204": [-1.21, 0.62, 6.34]}, "top, those over 0.1 Å from the start": {"H215": [0.0, 0.0, 0.0], "H213": [0.28, 0.28, -0.87], "F214": [-0.75, 0.09, 0.94], "Ge102": [-1.23, 1.43, -0.59], "O155": [2.35, 0.22, 1.69]}, "end, those over 0.1 Å from the start": {"H215": [0.38, -0.17, -1.42], "H213": [0.17, 0.2, -2.04], "F214": [-0.39, 0.21, 0.36], "Ge102": [-1.3, 1.45, -0.52], "Si105": [-2.24, 2.76, 1.24], "O150": [-2.92, 2.07, 2.54], "O143": [-3.39, 3.49, 0.38]}}, "other_routes_in_r²SCAN": ["Its top lies 0.28 eV under the given one's, and in it Si90–F214 also forms and Ge102–F214 doesn't change as named."], "run_times": ["r²SCAN relaxation in our DFT code (212 atoms): 49 s on 16 vCPUs (AMD EPYC).", "r²SCAN single point with a search for lower states in our DFT code, 5 runs (212 to 214 atoms): 110 to 237 s each on 16 vCPUs (AMD EPYC, Intel Xeon).", "sketches of the reaction's routes from a model of springs: 3 s on 2 vCPUs (Intel Xeon).", "searches for saddles and their ends with a learned potential, and not DFT (214 atoms): 23 s on one shared H100.", "r²SCAN single point in our DFT code, 2 runs (214 atoms): 35 to 56 s each on 16 vCPUs (AMD EPYC, Intel Xeon 6975P-C).", "r²SCAN relaxation of a reaction's end in our DFT code, 5 runs (212 to 214 atoms): 54 to 160 s each on 16 vCPUs (AMD EPYC, Intel Xeon 6975P-C, Intel Xeon Platinum 8488C).", "r²SCAN elastic band in our DFT code, 2 runs (214 atoms): 1,687 to 1,744 s each on 16 vCPUs (Intel Xeon).", "HSE06 relaxation in our DFT code (212 atoms): 384 s on 16 vCPUs (AMD EPYC).", "HSE06 single point with a search for lower states in our DFT code, 5 runs (212 to 214 atoms): 33 to 36 s each on one H100.", "HSE06 relaxation of a reaction's end in our DFT code, 3 runs (212 to 214 atoms): 14 to 17 s each on one H100.", "HSE06 elastic band in our DFT code (214 atoms): 129 s on one H100.", "HISS single point with a search for lower states in our DFT code, 4 runs (212 to 214 atoms): 48 to 50 s each on one H100.", "HISS single point with a search for lower states in our DFT code (212 atoms): 56 s on one H200.", "RPBE single point with a search for lower states in our DFT code, 5 runs (212 to 214 atoms): 73 to 342 s each on 16 vCPUs (AMD EPYC, Intel Xeon).", "r²SCAN+rVV10 single point with a search for lower states in our DFT code, 5 runs (212 to 214 atoms): 100 to 345 s each on 16 vCPUs (AMD EPYC, Intel Xeon, Intel Xeon 6975P-C, Intel Xeon Platinum 8259CL).", "r²SCAN displacements of hydrogen in our DFT code, 3 runs (214 atoms): 288 to 352 s each on 16 vCPUs (AMD EPYC)."]}